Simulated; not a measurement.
{"formula": "ZnVMoO4", "space_group": "C2/c", "property": "relaxed structure and formation energy", "method": {"name": "r²SCAN+U (U = 1 eV on V and 2.7 eV on Mo)", "program": "our DFT code", "known_error": "On oxides and halides with a U in our tests, it missed measured formation enthalpies by 0.03 eV per atom and volumes by 1% on average. Its competing phases and elements may have used any of our builds. Put on one zero, their energies agreed within 0.13 meV per atom in nine of ten, but about one magnetic run in fifty ended in another state."}, "notes": ["A learned potential took the relaxation's first steps, and DFT finished it. No distortion of lower symmetry was looked for, except any that an order of spins or orbitals brings, so the crystal may be unstable against one.", "The hull is built from a list of measured and predicted phases of these elements, in the same method. Most of those were relaxed by a learned potential and then loosely by DFT, which in a few left the potential's cell as it was.", "The energies of the metals with a U, and of O₂, F₂ and Cl₂, each have a shift that is fitted to measured formation enthalpies.", "A label such as O1 counts that element's sites, in the structure's order.", "The formation energy is relative to hcp Zn, V's fitted energy, Mo's fitted energy and O₂'s fitted energy.", "Our list of phases has no other structure of this formula, so none was compared.", "In r²SCAN+U, our DFT code puts Mo₂O₃, of which our lists have no measured sample, 0.2 eV per Mo below a mixture of Mo and MoO₂, with the metal at its fitted energy. VASP, whose U acts on other orbitals, puts it 0.1 eV above. So the energy of a reaction in which trivalent Mo changes its valence is unsure by a few tenths of an eV per Mo, which can bear on the energy above the hull.", "The gap in r²SCAN+U may be too narrow, but a U on Mo or W can also open a gap in a crystal that is really a metal.", "r²SCAN+U can choose the wrong magnetic order, or give one to a crystal that really has none.", "With a U, an order of the d orbitals can distort a crystal far more than it really does."], "caution": "Some of these results are doubtful; see the notes after them.", "values": {"formation_energy_eV_per_atom": -2.103, "energy_above_hull_meV_per_atom": 7, "band_gap_eV": 1.16, "gap_is_direct": false, "least_direct_gap_eV": 1.48, "density_g_per_cm3": 5.79, "volume_Å3_per_atom": 11.31, "magnetic_order": "antiferromagnetic", "kind_of_order_is_decided_in_this_method": true, "net_moment_μB_per_formula_unit": 0.0, "dimensions_of_bonding": 3, "is_polar": false, "nearest_neighbours_Å": {"Zn–O": 1.97, "V–O": 2.01, "Mo–O": 2.12}, "neighbours": {"Zn": "4 O (2 at 1.97 and 2 at 1.98 Å) [ZnO₄ tetrahedron, angles 104 to 112°]", "V": "6 O (4 at 2.01 and 2 at 2.09 Å) [VO₆ octahedron, angles 84 to 96°]", "Mo": "6 O (2 at 2.12 and 4 at 2.13 Å) [MoO₆ octahedron, angles 83 to 97°]", "O1": "1 Zn at 1.98 Å, 2 V at 2.01 and 2.09 Å and 1 Mo at 2.13 Å", "O2": "1 Zn at 1.97 Å, 1 V at 2.01 Å and 2 Mo at 2.12 and 2.13 Å"}, "shortest_distances_of_other_pairs_Å": {"Mo–Mo": 3.02, "V–Mo": 3.03, "V–V": 3.05, "Zn–V": 3.54, "Zn–Mo": 3.56, "Zn–Zn": 3.7}, "lowest_mixture_of_other_formulas": [{"formula": "ZnMo2O4", "space_group": "Fd-3m", "share_of_atoms": 0.5, "formation_energy_eV_per_atom": -1.88, "structure_is_from": "the Materials Project"}, {"formula": "ZnV2O4", "space_group": "I4_1/a", "share_of_atoms": 0.5, "formation_energy_eV_per_atom": -2.34, "structure_is_from": "the Materials Project"}], "energy_above_that_mixture_meV_per_atom": 7}, "structure": {"cell": {"a": 8.543, "b": 8.617, "c": 6.031, "beta": 134.48}, "sites": [["Zn", "4e", 0, 0.3756, 0.25], ["V", "4c", 0.25, 0.25, 0], ["Mo", "4a", 0, 0, 0], ["O", "8f", 0.0071, 0.2463, 0.9855], ["O", "8f", 0.2447, 0.0164, 0.9933]], "relaxed_in": "r²SCAN+U (U = 1 eV on V and 2.7 eV on Mo)", "before_relaxation": {"source": "a calculated one from the Alexandria database", "space_group": "Imma", "cell": {"a": 6.165, "b": 6.298, "c": 8.717}, "sites": [["Zn", "4e", 0, 0.25, 0.6262], ["V", "4c", 0.25, 0.25, 0.25], ["Mo", "4a", 0, 0, 0], ["O", "8h", 0, 0.024, 0.2472], ["O", "8i", 0.2386, 0.25, 0.0153]]}}, "notes_on_the_results": {"notes": ["The crystal's structure is within 0.1 Å of space group Imma.", "The crystal's relaxation began in space group Imma with 14 atoms in the primitive cell, and didn't keep that symmetry.", "Through its 4 O, Zn shares corners with 6 V and 6 Mo. Through its 6 O, V shares edges with 2 V and 4 Mo, and corners with 6 Zn. Through its 6 O, Mo shares edges with 4 V and 2 Mo, and corners with 6 Zn.", "Occupations of the d shells' natural orbitals, out of 1 for each spin, with U = 2.7 eV on Mo and 1 eV on V: V, majority 0.98 × 2, 0.27, 0.23, 0.14 and minority 0.23, 0.20, 0.10, 0.08, 0.07; Mo, majority 0.98, 0.97, 0.95, 0.30 × 2 and minority 0.27, 0.26, 0.14, 0.12, 0.11.", "The electrons with a U may settle in several states, and this is the lowest that a search found in this cell. The orbitals with a U have less symmetry than the starting structure, and the atoms were free to follow.", "The band gap is indirect, from the zone-boundary point k = (0, 0, 0.5) to the zone-boundary point k = (0.5, 0.5, −0.5). The least direct gap lies at the zone-boundary point k = (0, 0, 0.5). Here k is in the reciprocal axes of the conventional cell.", "A U works against bonds between atoms of Mo or W, and favours moments in their place. In our tests the U stretched the Mo–Mo pairs of four halides 0.6 to 0.7 Å beyond their measured lengths, which r²SCAN alone missed by 0.2 to 0.3. It stretched two other crystals' by 0.2, and left several as they were. In this crystal, atoms of Mo or W have moments, and their polyhedra share edges or faces. Not all such neighbours really bond. But if these do, their moments, their couplings and the gap may be false, and a form with shorter bonds may be more stable. An oxide may also seem much more stable than it is: of 36 with such moments, the U lowered the energy above the hull in 28, and by over 100 meV per atom in 11."]}, "run_times": {"relaxation_and_ground_state": ["The learned potential PET-OMat, first guess at the structure, which DFT may not use (14 atoms): 13 s on 4 vCPUs (AMD EPYC).", "Our DFT code, r²SCAN+U single point, 14 runs (14 atoms): from 11 s (60 k-points, light settings) to 27 s (60 k-points, spin-polarised, light settings) on 4 vCPUs (AMD EPYC), summing to 4.3 min.", "Our DFT code, r²SCAN+U single point, 9 runs (spin-polarised): from 13 s (28 atoms, 30 k-points, light settings) to 26 s (14 atoms, 6×6×6 k-mesh) on 16 vCPUs (AMD EPYC), summing to 2.4 min.", "Our DFT code, r²SCAN+U search for the lowest filling of the orbitals, 3 runs (14 atoms, 16 k-points, spin-polarised, light settings): 14 s to 3.8 min each on 4 vCPUs (AMD EPYC), summing to 6.8 min.", "Our DFT code, r²SCAN+U relaxation, 10 runs (spin-polarised): from 15 s (14 atoms, 60 k-points, 4 steps) to 2.3 min (14 atoms, 5×5×5 k-mesh, 12 steps) on 16 vCPUs (AMD EPYC), summing to 5.8 min.", "Our DFT code, r²SCAN+U single point with band energies, 3 runs (14 atoms, 6×6×6 k-mesh, spin-polarised): from 16 s (bands at 45 k-points) to 34 s (bands at 228 k-points) on 16 vCPUs (AMD EPYC), summing to 70 s.", "Together these used 3.3 vCPU-hours."]}}